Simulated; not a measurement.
{"formula": "Ca2Zr3O8", "space_group": "C2/m", "property": "surface energy and band edges", "of": {"face": "(3 1 -1)", "termination": "O, with O at 0.10 Å and ZrO at 0.47 Å beneath it as cut"}, "method": {"name": "r²SCAN on a slab, with HSE06 for the band edges that are marked so", "program": "dft", "known_error": "In our tests on ten faces, ionisation energies were on average 0.4 eV off in HSE06 and 0.8 in r²SCAN, and up to 1.1 and 1.7 too low (MgO), and seven faces' affinities 0.3 and 0.4 eV off on average, and up to 0.9 and 1.2; the surface energy is untested."}, "notes": ["The band edges are the crystal's own, and leave out the face's states in the gap.", "The cut breaks 6.7 Ca–O (2.35 to 2.47 Å) and 6.7 Zr–O (2.10 to 2.21 Å) bonds per nm², for the two new faces together.", "The slab is bare and stoichiometric. A learned potential (PET-OMat) chose its cut and starting positions, from which r²SCAN relaxed it, with its middle held. A reconstruction may have been missed.", "The remaining notes are on the crystal's structure and ground state.", "The gap in r²SCAN is typically 20 to 30% too narrow, by our tests."], "caution": "The crystal's structure or ground state is in some doubt; see the notes after the results.", "structure": {"cell": {"a": 11.301, "b": 6.514, "c": 5.422, "beta": 111.2}, "sites": [["Ca", "4i", 0.2799, 0, 0.849], ["Zr", "2a", 0, 0, 0], ["Zr", "4h", 0, 0.2639, 0.5], ["O", "4i", 0.1017, 0, 0.4138], ["O", "4i", 0.3968, 0, 0.5687], ["O", "8j", 0.1109, 0.2185, 0.8974]], "relaxed_in": "r²SCAN", "starting_structure": "a calculated one from the Open Quantum Materials Database", "slab": {"atoms": 78, "thickness_A": 18.7, "surface_cell": {"a": 7.05, "b": 8.47, "gamma": 92.8}}}, "values": {"surface_energy_J_per_m2": 0.92, "ionisation_energy_eV": 6.78, "electron_affinity_eV": 2.45, "ionisation_energy_hse06_eV": 7.51, "electron_affinity_hse06_eV": 2.11, "gap_at_face_eV": 3.95, "filled_surface_states_above_valence_top_eV": 0.38, "tensile_surface_stress_averaged_over_directions_N_per_m": 0.9, "outer_atoms_move_out_from_slab_middle_A": {"O": -0.01}}, "ground_state": {"method": "r²SCAN", "program": "dft", "energy_above_hull_meV_per_atom": 59, "magnetic_order": "none"}, "notes_on_the_results": {"notes": ["The remaining notes are on the crystal's structure and ground state.", "Learned potentials relaxed some other structures of this formula and put them higher, and DFT didn't calculate them, so one may still be lower."]}, "run_times": {"this_property": ["The learned potential PET-OMat, first guess at the structure, which DFT may not use (13 atoms): 14 s on 4 vCPUs (Intel Xeon).", "The learned potential PET-OMat, screening and relaxations of candidate slabs, 3 runs (at most 128 atoms): from 70 s (1 face) to 5.7 min (15 faces) on 16 vCPUs, summing to 8.2 min.", "r²SCAN relaxation in a fixed cell, 2 runs (cell with vacuum): 22 s (26 atoms, 9 k-points, 5 steps) and 48 s (52 atoms, 6 k-points, 6 steps) on 4 vCPUs.", "r²SCAN single point, 4 runs: from 7 s (13 atoms, 80 k-points) to 29 s (52 atoms, 9 k-points, cell with vacuum) on 4 vCPUs, summing to 61 s.", "r²SCAN relaxation in a fixed cell, 4 runs (cell with vacuum): from 11 s (39 atoms, 9 k-points, 4 steps) to 27 s (78 atoms, 6 k-points, 5 steps) on 16 vCPUs, summing to 69 s.", "r²SCAN single point, 5 runs (cell with vacuum): from 13 s (52 atoms, 4 k-points) to 35 s (78 atoms, 9 k-points) on 16 vCPUs (AMD EPYC), summing to 97 s.", "r²SCAN single point, 3 runs: from 13 s (13 atoms, 80 k-points) to 18 s (26 atoms, 6 k-points, cell with vacuum) on 4 vCPUs (AMD EPYC), summing to 48 s.", "r²SCAN single point with band energies, 3 runs (cell with vacuum): from 31 s (39 atoms, 16 k-points, bands at 22 k-points) to 74 s (78 atoms, 9 k-points, bands at 20 k-points) on 16 vCPUs (AMD EPYC), summing to 2.3 min.", "r²SCAN single point with band energies, 2 runs (13 atoms, bands at 1 k-point): 6 s (30 k-points) and 8 s (48 k-points) on 4 vCPUs (AMD EPYC).", "HSE06 single point with band energies (13 atoms, 30 k-points, bands at 6 k-points): 17 s on 16 vCPUs (AMD EPYC).", "HSE06 single point, 3 runs (cell with vacuum): from 22 s (26 atoms, 6 k-points) to 68 s (52 atoms, 4 k-points) on 16 vCPUs (AMD EPYC), summing to 1.9 min.", "Together these used 4.3 vCPU-hours.", "These runs were for 3 cuts of its faces together."]}}